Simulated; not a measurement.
{"formula": "Ba3Sr4O7", "space_group": "Immm", "property": "point defect", "of": {"defect": "Ba on Sr's site", "site": ["Sr", "4i", 0, 0, 0.4282]}, "method": {"name": "r²SCAN supercell at one k-point, searched from several starting structures in PBEsol, corrected for its size, and set against HSE06's band edges", "program": "VASP 6.6.1, with our DFT code for the band edges and the permittivity, and pydefect 0.10.1 for the correction", "known_error": "This sort of defect wasn't checked systematically, but donors' levels deeper than 0.1 eV were 0.4 eV from measured ones on average, and anion vacancies' 0.6 eV; formation energies were 0.5 eV off for Schottky and Frenkel pairs, nearly all in halides, and a like calculation of neutral oxygen vacancies was 0.8 eV off."}, "notes": ["An electron that might trap itself beside it wasn't sought. Only the nearest neighbours are listed, so longer bonds may be left out.", "The remaining notes are on the crystal's structure and ground state.", "The gap in r²SCAN is typically 20 to 30% too narrow, by our tests."], "caution": "Some of these results are doubtful; see the notes after them.", "structure": {"cell": {"a": 3.763, "b": 5.336, "c": 26.466}, "sites": [["Ba", "2a", 0, 0, 0], ["Ba", "4i", 0, 0, 0.1451], ["Sr", "4i", 0, 0, 0.2852], ["Sr", "4i", 0, 0, 0.4282], ["O", "2d", 0.5, 0, 0.5], ["O", "4j", 0.5, 0, 0.0735], ["O", "4j", 0.5, 0, 0.2221], ["O", "4j", 0.5, 0, 0.3597]], "relaxed_in": "r²SCAN", "starting_structure": "a calculated one from the Materials Project"}, "values": {"stable_charges": null, "transition_levels": null, "formation_energy_with_fermi_level_at_valence_band_top_eV": null, "formation_energy_with_fermi_level_in_mid_gap_eV": null}, "ground_state": {"method": "r²SCAN", "program": "our DFT code", "energy_above_hull_meV_per_atom": 36, "magnetic_order": "none"}, "notes_on_the_results": {"notes": ["Charges from +2 to −2 were calculated, in a supercell of 84 atoms whose images lie 11.3 Å apart. There, at one mean-value k-point, away from Γ, VASP relaxed 18 defect structures with PBEsol, and then, with r²SCAN, the best at each charge that the defect held. A relaxation stops, often at its first step in the second functional, once it is predicted to gain under 4 meV more in the first or 8 meV in the second, and that gain is counted. One that runs out of steps may have up to 50 meV left. The size correction (after Kumagai and Oba) uses a static permittivity of 28 to 43 by axis. Of two sites it is on the one that is lowest at a charge of 0, by 0.08 eV in PBEsol. Its other charges were started only there, and on another site its levels may differ.", "The band edges are HSE06's, by our DFT code, 3.9 eV apart. Aligned by the mean electrostatic potential, HSE06's valence-band top lies 0.75 eV below r²SCAN's, and its conduction-band bottom 0.33 eV above r²SCAN's, whose gap is 2.78 eV with the supercell's settings. Unless it is said below, a deep level stays put while those edges move, so its depth changes by that edge's shift.", "The defect's levels aren't settled, since at a charge of +2 a run didn't finish or didn't settle.", "The study goes on without counting those runs of the defect, so none of the numbers below is settled. As the Fermi level rises through the gap, the defect's charge goes from +1 to 0. (+1/0) lies 0.42 eV above the valence-band top and 3.44 eV below the conduction-band bottom: its hole traps itself on and around one O (one with 2 Ba and 4 Sr neighbours). That comes from the closed shell's own orbital, counted from the band edge, which avoids the self-interaction that spreads such a carrier. This level moves with that edge, so HSE06's shift is no part of its depth. This study doesn't try the perfect crystal, which may trap a hole as deeply by itself.", "At a charge of 0, it has 6 O at 2.73 to 2.79 Å, where Sr had 6 O at 2.61 to 2.67 Å. At a charge of +1 the defect has the trapped hole. 44% of its orbital is on one O, with 35% in all on two more O, up to 5.3 Å away. The first O's 2 bonds to Ba, of 2.66 Å, shorten by 0.01 Å, and its 4 bonds to Sr, of 2.67 Å, lengthen by 0.07 Å.", "Formation energy, not settled: 0.07 eV with the Fermi level in mid-gap (−0.35 eV at the valence-band top and 0.07 eV at the conduction-band bottom), under the conditions of growth that favour the defect most, with chemical potentials, counted from the elements at 0 K, of −4.42 eV for Ba and −4.85 eV for Sr, in equilibrium with solid BaO from the Materials Project and solid SrO from the Materials Project. Where the energy is below zero, the defect would form until it had moved the Fermi level. These energies put the crystal 36 meV per atom above its competing phases of other formulas, so it is taken as level with them, which narrows the chemical potentials' range or fixes them.", "At a charge of +1 the defect can capture an electron from the conduction-band bottom, which frees 3.44 eV. Its luminescence isn't settled, since its levels aren't, so these numbers are only for information. The atoms then move, by 2.0 amu^½ Å in mass-weighted distance, and give 0.64 eV to phonons, so the emission peaks at 2.79 eV. Of that relaxation, 0.38 eV is the correction for the cell's size, mostly for the ions' polarisation beyond it. The motion and its forces are only those within the cell. By the forces that set off that motion, the phonons' mean energy is 42 meV, and so the Huang–Rhys factor is 15. That makes the band 0.39 eV wide at half its height in the cold, and 0.47 eV at 300 K. The two states' parabolas cross 3.0 eV up, which is the classical barrier to capture without light. Any error in HSE06's gap passes into these energies.", "At a charge of +2 at least one starting structure didn't settle, or rearranged the whole cell, and is left out."]}, "run_times": {"this_property": ["Our DFT code, r²SCAN single point (14 atoms, 48 k-points): 7 s on 4 vCPUs (Intel Xeon 6975P-C).", "Our DFT code, HSE06 single point with band energies (14 atoms, 49 k-points, bands at 3 k-points): 86 s on 16 vCPUs (AMD EPYC).", "Our DFT code, r²SCAN single point with band energies (14 atoms, 120 k-points, bands at 4 k-points): 12 s on 4 vCPUs (Intel Xeon 6975P-C).", "Our DFT code, r²SCAN DFPT Γ-point phonons, permittivity and Born charges with their ground state (14 atoms, 49 k-points, further k-points of its own for the field's response): 91 s on 4 vCPUs (Intel Xeon 6975P-C).", "pydefect, finite-size charge corrections, 17 runs: 2 to 10 s each on 4 vCPUs, summing to 60 s.", "Its runs, timed or not, include those on the perfect crystal, and any on an element, but not those behind its hull of competing phases."]}}